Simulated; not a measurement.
{"material": "YPt₂ on AlGaN₂(0001)", "family": "contacts to nitride semiconductors", "design": {"semiconductor": "AlGaN2", "face": "(0001)", "contact": "YPt2"}, "name": "YPt₂ on AlGaN₂(0001)", "semiconductor": "AlGaN2", "semiconductor_face": "(0001)", "contact": "YPt2", "contact_structure": "relaxed from COD 2310882", "contact_space_group": "Fd-3m", "spin": "none, so any magnetic order is left out", "terminating_element": null, "segregated_element": null, "method": "Periodic cells of alternating semiconductor and contact, each with two interfaces and its own orientation of the contact, which takes the strain. The learned potential PET-MAD chose each cell's endings and arrangement. Our DFT code then relaxed all but the semiconductor's middle in r²SCAN (PAW, 480 eV). A barrier joins r²SCAN's Fermi level to the bulk's HSE06 band edges through the electrostatic potential in that middle, with spin–orbit coupling in the valence edge. It is the named face's, and the interface energy is the mean of that face's and the opposite one's. The interface energy is against the bulk semiconductor and the strained contact, whose strain energy is the learned potential's, at the chemical potentials given, which are in the middle of any range that is left free, and against the pure element for any added atoms. That with no reservoir has each cell at the potentials that favour it least, of those that the two crystals allow with the difference between the two mixed elements held as given. A relaxation has settled once its forces are under 0.12 eV/Å and the next step promises under 0.03 eV, or once they are under 0.35 eV/Å and two steps have gained under 0.03 eV.", "check_against_measurements": {"summary": "This method failed its comparison with measurements on such contacts. Against published electron barriers of 13 contacts on GaN and AlN, it was 1.16 eV off (root mean square), though studies of n-type and p-type layers differ by more than that among themselves. Within one study, the difference between two contacts was 1.00 eV off, which is worse than the 0.42 eV of predicting none. AlGaN₂, BN, most compounds and interface energies are unchecked. That comparison came before the search was made to favour stoichiometric faces, and a rerun of most of its cases was still worse than predicting none. The calculated gaps of GaN and AlN are 3.15 and 5.61 eV, against a measured 3.43 (Liu et al., MRS Proceedings) and 6.02 (Physical Review B 82, 075208, 2010). So these values are this method's, and aren't known to be a real contact's.", "properties": {}}, "notes": ["with one cell, the barrier is that of the arrangement found, and another search could give a different one", "across this face the ordered alloy is a stack of pure planes, and each face is tried with only three of its four endings, so which parent compound's layer the contact meets, and a surplus of up to a plane, needn't be a preference", "on this polar face the barrier is rough, as the potential's slope in the semiconductor's middle is followed in a straight line to the face", "every interface is clean and at 0 K; the search lets the outer 3 to 4 Å of each crystal mix, which for a reactive metal can take up most or all of the contact, as that may be only 11 Å thick", "the search is short and can miss the lowest arrangement, and the barriers have no image lowering or band bending", "the k-mesh is shifted to leave out the zone's centre, so states at a band's very edge aren't sampled; a negative barrier means that the Fermi level lies in the band, and its size is rough", "VASP supplied the band edges' small steps from the k-mesh to the true extrema, and the spin–orbit shift", "the two mixed elements' chemical potentials differ as the energies of formation of AlN and GaN do, or as nearly as the contact allows", "in choosing the cells, any more or less N than a stoichiometric face has was priced at whichever end of the semiconductor's range of chemical potentials favours it least", "AlGaN₂ is an ordered crystal, which stands for the alloy with equal parts", "the search could add or remove outer atoms, so the element that meets the contact needn't be the one that usually ends this face"], "electron_barrier_eV": 2.9, "hole_barrier_eV": 1.29, "hse06_band_gap_eV": 4.18, "interface_energy_J_per_m2": 0.74, "interface_energy_with_no_reservoir_J_per_m2": 1.78, "values_are": "means over the cells", "cells_without_a_result": 0, "barrier_standard_error_eV": 0.27, "barrier_standard_error_is": "from the 0.27 eV by which such a contact's cells usually scatter", "chemical_potentials_against_the_elements_eV": {"Al": -2.6, "Ga": -0.65, "N": -0.65, "Y": -1.78, "Pt": -0.89}, "cells": [{"contact_face": "(111)", "contact_strains_percent": [0.8, 0.8], "area_angstrom2": 25.7, "formula": "Al12Ga14N27Pt11Y7", "electron_barrier_eV": 2.9, "hole_barrier_eV": 1.29, "interface_energy_J_per_m2": 0.74, "rough_electron_barrier_at_the_opposite_face_eV": 0.59, "k_mesh": [6, 6, 1], "largest_force_eV_per_angstrom": 0.114, "relaxation_settled": true, "thickest_mixed_layer_angstrom": 0.0, "contact_atoms": 18, "contact_atoms_over_3.6_angstrom_from_the_semiconductors": 12, "structure_from_the_learned_potential": {"lattice_angstrom": [[0.0, 5.448, 0.0], [-4.718, -2.724, 0.0], [-1.541, 0.907, 36.086]], "species": ["Pt", "Pt", "Pt", "Y", "Y", "N", "N", "N", "Ga", "Ga", "Ga", "N", "N", "N", "Al", "Al", "Al", "N", "N", "N", "Ga", "Ga", "Ga", "N", "N", "N", "Al", "Al", "Al", "N", "N", "N", "Ga", "Ga", "Ga", "N", "N", "N", "Al", "Al", "Al", "N", "N", "N", "Ga", "Ga", "Ga", "N", "N", "N", "Al", "Al", "Al", "N", "N", "N", "Ga", "Ga", "Y", "Pt", "Pt", "Pt", "Y", "Pt", "Y", "Pt", "Pt", "Pt", "Y", "Pt", "Y"], "cartesian_positions_angstrom": [[-3.119, 1.065, -14.395], [-0.96, -0.501, -14.387], [-0.685, 2.147, -14.379], [-3.147, 3.629, -12.71], [-0.001, 3.628, -12.069], [-1.584, 2.782, -10.614], [-4.663, 2.701, -10.615], [-3.193, -0.039, -10.614], [-0.03, 1.756, -9.837], [-1.61, -0.853, -9.836], [-3.08, 1.819, -9.836], [-1.574, -0.898, -7.911], [-3.135, 1.811, -7.911], [-0.008, 1.809, -7.911], [0.003, 5.444, -7.303], [-3.15, -0.001, -7.303], [-1.571, 2.728, -7.303], [-3.149, -0.0, -5.438], [0.001, -0.001, -5.438], [-1.573, 2.727, -5.438], [-4.72, -0.908, -4.746], [-1.574, 4.542, -4.746], [-3.145, 1.817, -4.746], [-4.718, -0.908, -2.798], [-1.573, 4.54, -2.798], [-3.145, 1.816, -2.798], [-3.145, 0.0, -2.226], [0.0, 0.0, -2.226], [-1.573, 2.724, -2.226], [-3.145, 0.0, -0.334], [0.0, 0.0, -0.334], [-1.573, 2.724, -0.334], [-4.718, -0.908, 0.334], [-1.573, 4.54, 0.334], [-3.145, 1.816, 0.334], [-4.718, -0.908, 2.3], [-1.573, 4.54, 2.3], [-3.145, 1.816, 2.3], [-3.145, 0.0, 2.872], [0.0, 0.0, 2.872], [-1.573, 2.724, 2.872], [-3.146, 0.0, 4.765], [-0.002, 0.001, 4.765], [-1.574, 2.726, 4.765], [-4.719, -0.907, 5.432], [-1.573, 4.541, 5.434], [-3.146, 1.817, 5.43], [-3.145, 1.816, 7.387], [-1.573, -0.908, 7.397], [0.0, 1.817, 7.391], [-0.001, 5.446, 7.968], [-3.142, 0.002, 7.969], [-1.575, 2.727, 7.969], [-4.677, 2.747, 9.858], [-3.187, 0.028, 9.86], [-1.576, 2.675, 9.86], [-4.718, -0.908, 10.478], [-3.148, 1.818, 10.535], [-1.574, -0.908, 11.053], [-3.88, 3.178, 12.967], [-3.97, 0.495, 12.976], [-1.601, 1.758, 12.98], [-1.571, 4.534, 14.468], [-4.716, -0.922, 15.14], [-3.141, 1.811, 15.618], [-0.79, 3.178, 17.301], [-3.137, -0.902, 17.309], [-0.778, 0.448, 17.319], [-3.137, 1.811, 18.883], [-1.567, 4.526, 19.509], [-4.707, -0.912, 20.023]]}, "structure_relaxed_in_r2scan": {"lattice_angstrom": [[0.0, 5.448, 0.0], [-4.718, -2.724, 0.0], [-1.512, 0.887, 36.081]], "species": ["Pt", "Pt", "Pt", "Y", "Y", "N", "N", "N", "Ga", "Ga", "Ga", "N", "N", "N", "Al", "Al", "Al", "N", "N", "N", "Ga", "Ga", "Ga", "N", "N", "N", "Al", "Al", "Al", "N", "N", "N", "Ga", "Ga", "Ga", "N", "N", "N", "Al", "Al", "Al", "N", "N", "N", "Ga", "Ga", "Ga", "N", "N", "N", "Al", "Al", "Al", "N", "N", "N", "Ga", "Ga", "Y", "Pt", "Pt", "Pt", "Y", "Pt", "Y", "Pt", "Pt", "Pt", "Y", "Pt", "Y"], "cartesian_positions_angstrom": [[-3.127, 1.046, -14.43], [-0.942, -0.457, -14.381], [-0.728, 2.173, -14.395], [-3.152, 3.635, -12.861], [-0.004, 3.629, -12.11], [-1.57, 2.777, -10.573], [-4.669, 2.694, -10.574], [-3.191, -0.029, -10.578], [-0.023, 1.759, -9.847], [-1.607, -0.86, -9.847], [-3.083, 1.82, -9.848], [-1.574, -0.899, -7.894], [-3.135, 1.811, -7.894], [-0.006, 1.808, -7.894], [0.004, 5.443, -7.313], [-3.148, -0.001, -7.312], [-1.57, 2.727, -7.313], [-3.146, -0.001, -5.427], [0.002, -0.002, -5.427], [-1.571, 2.725, -5.427], [-4.718, -0.909, -4.752], [-1.572, 4.54, -4.752], [-3.144, 1.815, -4.752], [-4.718, -0.908, -2.798], [-1.573, 4.54, -2.798], [-3.145, 1.816, -2.798], [-3.145, 0.0, -2.226], [0.0, 0.0, -2.226], [-1.573, 2.724, -2.226], [-3.145, 0.0, -0.334], [0.0, 0.0, -0.334], [-1.573, 2.724, -0.334], [-4.718, -0.908, 0.334], [-1.573, 4.54, 0.334], [-3.145, 1.816, 0.334], [-4.718, -0.908, 2.3], [-1.573, 4.54, 2.3], [-3.145, 1.816, 2.3], [-3.145, 0.0, 2.872], [0.0, 0.0, 2.872], [-1.573, 2.724, 2.872], [-3.146, -0.001, 4.754], [-0.002, -0.001, 4.754], [-1.574, 2.725, 4.754], [-4.72, -0.909, 5.433], [-1.574, 4.54, 5.439], [-3.147, 1.816, 5.431], [-3.149, 1.815, 7.376], [-1.575, -0.909, 7.392], [-0.003, 1.815, 7.379], [0.002, 5.448, 7.976], [-3.151, 0.003, 7.974], [-1.578, 2.718, 7.975], [-4.665, 2.752, 9.852], [-3.203, 0.032, 9.848], [-1.582, 2.66, 9.849], [-4.723, -0.908, 10.524], [-3.15, 1.812, 10.592], [-1.576, -0.909, 11.031], [-3.88, 3.177, 12.95], [-3.938, 0.497, 12.932], [-1.588, 1.784, 12.924], [-1.561, 4.543, 14.458], [-4.732, -0.879, 15.076], [-3.131, 1.81, 15.618], [-0.611, 3.25, 17.316], [-3.094, -1.058, 17.22], [-0.869, 0.525, 17.288], [-3.101, 1.841, 18.846], [-1.604, 4.557, 19.486], [-4.68, -0.886, 19.979]]}}], "notes_on_the_results": {"notes": ["the search could add or remove atoms at the chemical potentials given, as if from a reservoir, and the interface energy includes what that gained; had the two crystals been their only source, with pure elements left over or the alloy's proportions shifted, the same cells would give 1.78 J/m², or less if those elements reacted in turn"]}, "run_times": ["structure search with the learned potential PET-MAD (71 atoms): 342 s on 16 vCPUs (Intel Xeon).", "r²SCAN relaxation in our DFT code (71 atoms): 182 s on 16 vCPUs (AMD EPYC).", "r²SCAN single point in our DFT code (71 atoms): 204 s on 16 vCPUs (Intel Xeon)."]}